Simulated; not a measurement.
{"formula": "BaCoUS3", "space_group": "Cmcm", "property": "electric field gradients and quadrupole couplings", "method": {"name": "r²SCAN", "program": "dft", "known_error": "In our tests on 74 crystals, none a known magnet or with a U, 83 quadrupole couplings lay typically 10% from the measured ones, but small ones can be far off, and in four salts with nearly degenerate d orbitals Fe's Mössbauer splittings were mostly 1.6 to 3 times too large."}, "notes": ["The gradients are for atoms at rest. Vzz is the tensor's principal value of largest size. A coupling is the size of eQVzz/h, for the isotope's tabulated quadrupole moment Q (Stone, IAEA, INDC(NDS)-0833, 2021). A site's number counts its element's sites in the structure's order.", "Spin–orbit coupling is left out, which can move the gradients at and beside U. In our tests it moved some heavy elements' by next to nothing, and Bi's in Bi₂Se₃ by over half.", "The gradients are those of the magnetic state, whose order, uneven filling of the orbitals or slight distortion can give a site a gradient or an asymmetry that the structure's symmetry forbids. Where it makes a site's atoms differ, the largest is given. An NQR line leaves out the hyperfine field of that order, which would split it.", "The remaining notes are on the crystal's structure and ground state.", "A partly filled 5f shell has several states in r²SCAN, and a calculation can end in one that is up to 0.1 eV per atom above the lowest, with another gap and another ranking of the magnetic orders. In our tests, r²SCAN's volumes for metals with moments on uranium ran from 4% too small to 7% too large.", "DFT can miss strong correlation in the 5f bands of uranium, so the real states at the Fermi level may be quite different.", "r²SCAN can give a metal moments that are too large, or that the real one lacks, and can choose the wrong order.", "r²SCAN puts the magnetic metals Cr, Fe and Co too low in energy beside many of their compounds, so this crystal's energy above the hull may be too high."], "caution": "Some of these results are doubtful; see the notes after them.", "structure": {"cell": {"a": 3.953, "b": 13.697, "c": 10.245}, "sites": [["Ba", "4c", 0, 0.2563, 0.25], ["Co", "4c", 0, 0.5278, 0.25], ["U", "4a", 0, 0, 0], ["S", "4c", 0, 0.9359, 0.25], ["S", "8f", 0, 0.3679, 0.5712]], "relaxed_in": "r²SCAN", "starting_structure": "a calculated one from the Alexandria database"}, "values": {"sites": {"Ba": {"Vzz_1e21_V_per_m2": -3.99, "asymmetry": 0.18, "isotope": "137Ba", "quadrupole_coupling_size_MHz": 22.8, "highest_NQR_line_MHz": 11.4}, "Co": {"Vzz_1e21_V_per_m2": 5.53, "asymmetry": 0.39, "Vzz_axis": "along a", "isotope": "59Co", "quadrupole_coupling_size_MHz": 56.1, "highest_NQR_line_MHz": 11.8}, "U": {"Vzz_1e21_V_per_m2": null}, "S1": {"Vzz_1e21_V_per_m2": -5.37, "asymmetry": 0.87, "isotope": "33S", "quadrupole_coupling_size_MHz": 9.0, "highest_NQR_line_MHz": 5.04}, "S2": {"Vzz_1e21_V_per_m2": 4.3, "asymmetry": 0.1, "isotope": "33S", "quadrupole_coupling_size_MHz": 7.22, "highest_NQR_line_MHz": 3.62}}}, "ground_state": {"method": "r²SCAN", "program": "dft", "energy_above_hull_meV_per_atom": 79, "magnetic_order": "ferrimagnetic"}, "notes_on_the_results": {"notes": ["In 10²¹ V/m², Vzz comes out as +10.6 (asymmetry 0.47) at U. That isn't given as a value, since the f shell may be partly filled, and this calculation can't be relied on for which of its orbitals are filled.", "By Löwdin's projections, Co's d orbitals hold 7.82 electrons, and dxy + dx²−y² − (dxz + dyz)/2 − dz² is +0.20, with z along the axis of Vzz. These counts move charge from anions to cations, so they compare only between sites with like neighbours, and to about 0.03 electron. A positive imbalance makes Vzz more positive, but uneven p orbitals, which aren't counted, often outweigh it.", "At Ba, S1 and S2, a coarser mesh of k-points may change the gradient by up to a quarter, or by 0.04 × 10²¹ V/m² where it is small.", "Where the asymmetry is near 1, Vzz's sign and axis say little.", "The remaining notes are on the crystal's structure and ground state.", "The ground state's moments on uranium are the spins alone, without the orbital moments that spin–orbit coupling brings. The real moments on uranium, and their order, may be quite different, and in many such metals they vanish.", "The ground state's bands, in r²SCAN, touch or overlap only slightly, and that functional can close a real gap."]}, "run_times": {"this_property": ["r²SCAN single point with electric field gradients, 2 runs (12 atoms, spin-polarised): 79 s (320 k-points) and 4.7 min (800 k-points) on 16 vCPUs (Intel Xeon).", "r²SCAN single point (12 atoms, 320 k-points, spin-polarised): 1.9 min on 16 vCPUs (Intel Xeon).", "Together these used 2.1 vCPU-hours."]}}